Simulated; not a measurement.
{"material": "amorphous SiO₂/largely crystalline HfO₂ with an oxide layer of Rb", "family": "dipole layers between amorphous silica and largely crystalline hafnia", "design": {"dopant": "Rb", "codopant": null, "share": 50}, "added_cations_1e14_per_cm2": {"Rb": 7.26}, "method": "Learned potentials made this structure. NEP89 quenched the two films, and PET-MAD relaxed them, and then, with every mass set to 25 u, melted the middle of the stack at 5000 K, held it at 3200 K for 4.5 ps, cooled it to 1400 K in 9 ps and then to 100 K, and relaxed it. r²SCAN at 500 eV (PAW, Γ point, dipole correction) then relaxed it for up to 12 steps, towards 0.12 eV/Å. Atoms tagged 0 stayed where the potentials put them, and those tagged 2 moved as one body. The undoped stacks' and crystalline oxides' values were calculated beforehand in the DFT code, with the same PAW files. A threshold shift is the vacuum step of a blank, which is the same stack with a layer of HfO₂, less this stack's.", "check_against_measurements": "This method missed its check: for six elements, differences between mean shifts were 0.32 V off, where 0.25 was allowed and predicting no change gives 0.44. That supports a large change's direction, and not its size. The other quantities are unchecked. No measured shift was compared for Rb.", "limits": "There is no silicon channel, gate metal or fixed charge, and the layer was put at the interface by hand. The potentials have no explicit long-range electrostatics. PET-MAD's energies favour large dipoles more than r²SCAN's do, so it probably exaggerates differences between layers. The slab's free faces can set its gap. The melt's height is fixed by an assumed volume for each oxide, which the added thickness mostly repeats.", "note": "This is one small glass. Its step scatters from glass to glass by 0.6 to 1.2 V, depending on the layer, so only the mean of many is a prediction. A state's shares are as the DFT code divides it among the atoms, and another division would give other shares.", "zero_of_the_shifts": "The blank only adds HfO₂ to HfO₂, which should shift nothing, yet its vacuum step lies 0.26 ± 0.05 V from that of the stack with no layer, for an unknown cause. So the zero of these shifts is unsure by about that much, and those from the blank were mostly more negative than the measured ones.", "threshold_shift_of_all_cells_V": {"mean": -2.166, "standard_error": 0.126, "cells": 112, "mean_from_the_stack_with_no_layer": -1.906}, "r2SCAN": {"vacuum_step_hafnia_less_silica_eV": 0.089, "slab_gap_eV": 3.366, "highest_filled_state_shares": {"O": 0.91, "Si": 0.0, "Hf": 0.05, "Rb": 0.04}, "lowest_empty_state_shares": {"O": 0.69, "Si": 0.23, "Hf": 0.0, "Rb": 0.08}, "threshold_shift_V": -1.707, "largest_force_left_eV_per_angstrom": 0.04, "dopants": {"Rb": {"effective_coordination_number": 5.01, "oxygen_bond_angstrom": 2.846, "share_of_its_oxygens_on_Si": 0.5, "share_of_its_oxygens_on_Hf": 0.62}}, "Si_O_Si_bridges": 45, "oxygens_on_one_Si": 6, "O_O_bonds": 0}, "structure_from_the_learned_potentials": {"cell_angstrom": [10.5, 10.5, 29.0], "elements": "O O O O Si O Si O O O O O Si O O Si Si Si O Si Si O O O Si O Si O O Si O O O Si O O O O O Si Si O O Si O O O O O Si Si O O O O O O Si Si O Si O O O Si Si O O Si O O Si O O Hf Hf O O O O O O O O O Hf Hf O Hf O Hf Hf Hf Hf O O Hf O Hf O O O O O O O O Hf Hf O Hf Hf Hf O O O Hf O O O O O O Hf O Hf O O O O O O Hf Hf O O O Hf O O O O Hf Hf Rb Rb Rb O Rb O O Rb O Rb Rb Rb", "tags": "101100001101111010111001000011101101111100010001011101000000111001010010112112121122211212111222212212111212222211222221211211111212212111122212111111111111", "positions_angstrom": [[4.292, 8.096, 10.018], [8.443, 6.073, 7.588], [6.414, 2.358, 13.448], [5.425, 9.937, 11.68], [9.724, 2.888, 8.07], [2.887, 0.908, 7.774], [4.263, 3.494, 6.742], [10.034, 6.24, 5.579], [2.06, 10.215, 11.788], [1.804, 9.151, 14.201], [4.219, 4.968, 6.075], [10.149, 6.502, 10.047], [3.475, 1.79, 9.071], [5.01, 5.6, 10.124], [1.166, 7.634, 12.06], [7.697, 0.242, 5.6], [1.442, 1.224, 11.535], [8.454, 5.959, 5.955], [7.428, 1.046, 10.997], [8.651, 3.949, 15.958], [6.41, 5.809, 10.993], [3.634, 6.554, 7.937], [2.22, 6.694, 5.773], [10.272, 1.03, 11.278], [1.938, 1.7, 6.688], [7.77, 4.581, 5.365], [6.352, 8.117, 5.859], [4.83, 7.526, 5.715], [7.734, 5.643, 10.023], [6.048, 0.369, 10.485], [8.654, 3.052, 11.93], [3.028, 2.708, 5.986], [8.916, 8.869, 8.837], [9.078, 5.675, 9.061], [8.655, 2.882, 6.882], [9.069, 2.089, 9.312], [6.153, 7.304, 11.689], [9.03, 2.382, 16.326], [2.274, 1.811, 10.189], [8.877, 1.792, 10.891], [7.491, 9.409, 8.243], [9.236, 10.458, 5.156], [0.541, 7.594, 7.673], [2.15, 8.851, 12.718], [6.641, 9.567, 5.127], [3.904, 3.24, 8.334], [10.012, 4.357, 8.704], [6.517, 9.772, 9.43], [6.643, 8.289, 7.442], [3.842, 6.61, 9.524], [7.407, 3.476, 12.994], [1.61, 2.186, 12.776], [7.672, 0.173, 7.234], [2.329, 6.362, 10.124], [0.144, 10.117, 7.441], [0.609, 8.67, 5.272], [5.844, 3.1, 6.571], [0.024, 8.908, 8.521], [0.727, 7.261, 6.073], [7.322, 1.73, 5.047], [1.031, 7.286, 10.477], [7.57, 4.429, 17.083], [6.654, 4.776, 12.229], [1.306, 0.767, 5.516], [0.179, 10.134, 5.81], [4.915, 8.392, 11.494], [0.671, 2.4, 7.489], [8.187, 4.104, 14.342], [3.73, 6.478, 6.339], [7.495, 7.1, 5.313], [4.858, 1.27, 9.821], [7.357, 3.101, 5.954], [10.126, 3.663, 18.431], [2.383, 8.921, 20.276], [7.483, 7.167, 23.524], [0.986, 3.701, 19.894], [7.579, 2.196, 19.61], [8.631, 1.917, 23.952], [4.815, 3.696, 18.382], [8.957, 3.668, 22.139], [7.596, 8.902, 19.904], [10.383, 8.961, 20.194], [3.38, 5.413, 23.95], [0.983, 3.664, 21.947], [0.944, 8.916, 23.905], [1.198, 0.122, 19.78], [9.181, 1.79, 18.397], [8.632, 8.915, 23.953], [6.206, 3.714, 19.838], [6.232, 3.669, 21.94], [3.816, 8.908, 18.838], [3.95, 1.692, 18.282], [1.158, 7.22, 19.805], [7.483, 3.667, 23.526], [3.386, 8.92, 23.949], [6.19, 8.918, 23.894], [4.822, 8.919, 22.419], [5.1, 1.847, 20.27], [10.074, 8.917, 22.43], [3.386, 1.917, 23.948], [5.075, 5.488, 20.304], [3.702, 3.667, 22.132], [7.836, 7.157, 18.124], [5.12, 7.248, 18.268], [2.236, 5.261, 19.63], [3.707, 7.168, 22.139], [8.86, 8.982, 16.296], [4.822, 1.919, 22.419], [7.486, 0.166, 23.526], [0.942, 1.918, 23.907], [10.074, 1.918, 22.431], [2.236, 3.666, 23.529], [6.561, 0.179, 19.786], [10.363, 7.175, 18.252], [8.955, 7.17, 22.134], [6.186, 5.418, 23.896], [2.236, 7.167, 23.53], [6.233, 7.166, 21.938], [0.985, 7.17, 21.946], [7.571, 5.247, 19.735], [3.706, 0.17, 22.132], [10.271, 5.51, 20.275], [2.673, 10.496, 18.336], [2.241, 0.166, 23.531], [5.132, 8.906, 20.349], [6.529, 7.132, 19.75], [3.18, 5.216, 16.607], [10.331, 1.821, 20.286], [5.217, 0.006, 18.296], [0.938, 5.421, 23.898], [2.58, 7.391, 18.303], [8.628, 5.42, 23.949], [4.82, 5.416, 22.421], [3.779, 5.61, 18.34], [6.19, 1.92, 23.893], [2.222, 2.259, 19.285], [3.953, 1.854, 16.403], [9.08, 5.534, 18.321], [7.892, 0.215, 18.203], [8.959, 0.167, 22.14], [0.984, 0.166, 21.95], [6.234, 0.166, 21.94], [9.016, 8.915, 18.193], [10.07, 5.42, 22.425], [1.245, 7.128, 15.873], [3.929, 0.96, 13.786], [0.425, 4.616, 12.524], [10.44, 0.203, 18.188], [1.503, 3.15, 16.037], [0.936, 8.789, 9.82], [9.784, 5.09, 16.207], [10.153, 0.21, 14.632], [3.71, 8.244, 12.565], [7.216, 7.068, 15.467], [5.208, 4.017, 15.466], [6.699, 0.552, 15.822]]}, "structure_after_r2SCAN": {"cell_angstrom": [10.5, 10.5, 29.0], "elements": "O O O O Si O Si O O O O O Si O O Si Si Si O Si Si O O O Si O Si O O Si O O O Si O O O O O Si Si O O Si O O O O O Si Si O O O O O O Si Si O Si O O O Si Si O O Si O O Si O O Hf Hf O O O O O O O O O Hf Hf O Hf O Hf Hf Hf Hf O O Hf O Hf O O O O O O O O Hf Hf O Hf Hf Hf O O O Hf O O O O O O Hf O Hf O O O O O O Hf Hf O O O Hf O O O O Hf Hf Rb Rb Rb O Rb O O Rb O Rb Rb Rb", "tags": "101100001101111010111001000011101101111100010001011101000000111001010010112112121122211212111222212212111212222211222221211211111212212111122212111111111111", "positions_angstrom": [[4.299, 8.148, 9.952], [8.443, 6.073, 7.588], [6.405, 2.355, 13.256], [5.444, 9.943, 11.664], [9.724, 2.888, 8.07], [2.887, 0.908, 7.774], [4.263, 3.494, 6.742], [10.034, 6.24, 5.579], [2.083, 10.248, 11.712], [1.967, 9.282, 14.161], [4.219, 4.968, 6.075], [10.156, 6.512, 10.053], [3.477, 1.795, 9.07], [4.99, 5.637, 10.06], [1.155, 7.699, 12.078], [7.697, 0.242, 5.6], [1.436, 1.253, 11.503], [8.454, 5.959, 5.955], [7.456, 1.026, 10.958], [8.587, 4.126, 15.734], [6.387, 5.84, 10.915], [3.634, 6.554, 7.937], [2.22, 6.694, 5.773], [10.281, 1.029, 11.236], [1.938, 1.7, 6.688], [7.77, 4.581, 5.365], [6.352, 8.117, 5.859], [4.83, 7.526, 5.715], [7.73, 5.684, 9.984], [6.058, 0.382, 10.476], [8.645, 3.102, 11.8], [3.028, 2.708, 5.986], [8.914, 8.861, 8.825], [9.089, 5.683, 9.062], [8.655, 2.882, 6.882], [9.073, 2.051, 9.269], [6.157, 7.329, 11.616], [9.007, 2.574, 16.053], [2.271, 1.84, 10.162], [8.891, 1.788, 10.853], [7.491, 9.409, 8.243], [9.236, 10.458, 5.156], [0.541, 7.594, 7.673], [2.193, 8.911, 12.675], [6.641, 9.567, 5.127], [3.904, 3.24, 8.334], [10.012, 4.357, 8.704], [6.51, 9.779, 9.415], [6.643, 8.289, 7.442], [3.825, 6.656, 9.514], [7.37, 3.504, 12.837], [1.589, 2.235, 12.726], [7.672, 0.173, 7.234], [2.328, 6.41, 10.137], [0.144, 10.117, 7.441], [0.609, 8.67, 5.272], [5.844, 3.1, 6.571], [0.024, 8.908, 8.521], [0.727, 7.261, 6.073], [7.322, 1.73, 5.047], [1.023, 7.315, 10.503], [7.506, 4.582, 16.86], [6.565, 4.761, 12.092], [1.306, 0.767, 5.516], [0.179, 10.134, 5.81], [4.923, 8.414, 11.435], [0.671, 2.4, 7.489], [8.104, 4.23, 14.129], [3.73, 6.478, 6.339], [7.495, 7.1, 5.313], [4.86, 1.271, 9.807], [7.357, 3.101, 5.954], [10.088, 3.905, 18.106], [2.337, 9.169, 19.926], [7.44, 7.422, 23.177], [0.955, 3.951, 19.561], [7.524, 2.441, 19.305], [8.588, 2.172, 23.605], [4.768, 3.952, 18.042], [8.914, 3.923, 21.792], [7.534, 9.142, 19.575], [10.333, 9.214, 19.832], [3.338, 5.668, 23.603], [0.94, 3.919, 21.6], [0.901, 9.171, 23.558], [1.151, 0.365, 19.434], [9.135, 2.029, 18.12], [8.589, 9.17, 23.606], [6.164, 3.967, 19.494], [6.189, 3.924, 21.593], [3.764, 9.159, 18.484], [3.907, 1.944, 17.958], [1.128, 7.463, 19.464], [7.44, 3.922, 23.179], [3.344, 9.175, 23.602], [6.148, 9.173, 23.547], [4.78, 9.174, 22.072], [5.046, 2.098, 19.915], [10.032, 9.172, 22.083], [3.343, 2.172, 23.601], [5.019, 5.748, 19.944], [3.66, 3.922, 21.784], [7.79, 7.379, 17.815], [5.079, 7.501, 17.903], [2.187, 5.507, 19.266], [3.664, 7.422, 21.792], [8.829, 9.18, 16.009], [4.779, 2.174, 22.072], [7.443, 0.421, 23.179], [0.899, 2.173, 23.56], [10.031, 2.173, 22.084], [2.193, 3.92, 23.182], [6.499, 0.426, 19.451], [10.316, 7.402, 17.934], [8.912, 7.425, 21.787], [6.143, 5.673, 23.549], [2.193, 7.422, 23.183], [6.19, 7.42, 21.591], [0.942, 7.425, 21.598], [7.525, 5.501, 19.447], [3.663, 0.425, 21.785], [10.228, 5.755, 19.931], [2.623, 10.75, 17.994], [2.198, 0.422, 23.184], [5.076, 9.158, 19.994], [6.461, 7.381, 19.418], [3.139, 5.456, 16.257], [10.296, 2.064, 19.943], [5.175, 0.253, 17.939], [0.896, 5.676, 23.551], [2.532, 7.636, 17.956], [8.586, 5.675, 23.602], [4.777, 5.672, 22.074], [3.743, 5.865, 17.991], [6.147, 2.175, 23.546], [2.172, 2.526, 18.915], [3.866, 2.125, 16.086], [9.036, 5.768, 18.062], [7.864, 0.451, 17.91], [8.916, 0.422, 21.793], [0.942, 0.421, 21.603], [6.191, 0.421, 21.592], [8.965, 9.136, 17.917], [10.027, 5.675, 22.078], [1.14, 7.239, 15.595], [3.932, 1.056, 13.674], [0.339, 4.683, 12.679], [10.405, 0.455, 17.838], [1.466, 3.398, 15.797], [0.933, 8.8, 9.814], [9.687, 5.308, 15.896], [10.473, 0.412, 14.829], [3.709, 8.227, 12.478], [7.205, 7.247, 15.182], [5.167, 4.231, 15.15], [6.756, 0.627, 15.494]]}, "run_times": ["melt and quench of 2 cells with the learned potential PET-MAD, 64 runs (156 atoms): 2,021 to 5,232 s each on 4 vCPUs (AMD EPYC, Intel Xeon).", "r²SCAN relaxation, 121 runs (156 atoms): 140 to 1,164 s each on 16 vCPUs (AMD EPYC, Intel Xeon).", "HSE06 single point, 4 runs (156 atoms): 389 to 1,005 s each on 16 vCPUs (AMD EPYC, Intel Xeon)."]}